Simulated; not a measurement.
{"formula": "Y2RuIr", "space_group": "P4/mmm", "property": "relaxed structure and formation energy", "method": {"name": "r²SCAN", "program": "our DFT code", "known_error": "On alloys and other crystals with few anions or none in our tests, it missed measured formation enthalpies by 0.05 eV per atom and volumes by 1.5% on average. Its competing phases and elements may have used any of our builds. Put on one zero, their energies agreed within 0.13 meV per atom in nine of ten, but about one magnetic run in fifty ended in another state."}, "notes": ["A learned potential took the relaxation's first steps, and DFT finished it. No distortion of lower symmetry was looked for, except any that an order of spins or orbitals brings, so the crystal may be unstable against one.", "The values with spin–orbit coupling rest on a further run, with no atom moved. All the others leave it out. In our tests on six compounds, our DFT code and VASP differed by 0.01 eV per atom on average in the coupling's effect on the formation energy.", "The hull is built from a list of measured and predicted phases of these elements, in the same method. Most of those were relaxed by a learned potential and then loosely by DFT, which in a few left the potential's cell as it was.", "In our tests the cohesive energies of 22 transition metals missed by 0.4 eV per atom on average, and a compound carries its elements' errors in proportion.", "The states at the Fermi level are averaged over about 0.1 eV.", "The formation energy is relative to hcp Y (ferromagnetic in r²SCAN, unlike the real metal; the moments lower that metal by about 40 meV per Y atom), hcp Ru and fcc Ir."], "values": {"formation_energy_eV_per_atom": -0.594, "energy_above_hull_meV_per_atom": 52, "cohesive_energy_eV_per_atom": 6.01, "band_gap_eV": 0.0, "states_at_fermi_level_per_eV_per_atom": 0.44, "unenhanced_sommerfeld_coefficient_mJ_per_K2_per_mol_of_atoms": 1.05, "density_g_per_cm3": 9.93, "volume_Å3_per_atom": 19.69, "magnetic_order": "none", "formation_energy_with_spin_orbit_eV_per_atom": -0.58, "band_gap_with_spin_orbit_eV": 0.0, "states_at_fermi_level_with_spin_orbit_per_eV_per_atom": 0.43, "dimensions_of_bonding": 3, "is_polar": false, "nearest_neighbours_Å": {"Y–Ru": 2.94, "Y–Ir": 2.96}, "neighbours": {"Y": "4 Ru at 2.94 Å, 4 Ir at 2.96 Å and 6 Y (1 at 3.36, 4 at 3.41 and 1 at 3.43 Å)", "Ru": "8 Y at 2.94 Å, 2 Ir at 3.39 Å and 4 Ru at 3.41 Å", "Ir": "8 Y at 2.96 Å, 2 Ru at 3.39 Å and 4 Ir at 3.41 Å"}, "lowest_mixture_of_other_formulas": [{"formula": "Y5Ir3", "space_group": "P4/ncc", "share_of_atoms": 0.571, "formation_energy_eV_per_atom": -0.832, "structure_is_from": "the Materials Project"}, {"formula": "YRu2", "space_group": "P6_3/mmc", "share_of_atoms": 0.214, "formation_energy_eV_per_atom": -0.314, "structure_is_from": "the Materials Project"}, {"formula": "Y2Ru3Ir", "space_group": "P6_3/mmc", "share_of_atoms": 0.214, "formation_energy_eV_per_atom": -0.479, "structure_is_by_analogy": true}], "energy_above_that_mixture_meV_per_atom": 52}, "structure": {"cell": {"a": 3.407, "c": 6.788}, "sites": [["Y", "2g", 0, 0, 0.2477], ["Ru", "1c", 0.5, 0.5, 0], ["Ir", "1d", 0.5, 0.5, 0.5]], "relaxed_in": "r²SCAN", "before_relaxation": {"source": "a calculated one from the Alexandria database", "space_group": "P4/mmm", "cell": {"a": 3.423, "c": 6.831}, "sites": [["Y", "2g", 0, 0, 0.2475], ["Ru", "1c", 0.5, 0.5, 0], ["Ir", "1d", 0.5, 0.5, 0.5]]}}, "notes_on_the_results": {"notes": ["Another structure of this formula, one from the Materials Project in space group Fm-3m, lies 21 meV per atom below the crystal. That structure has a formation energy of −0.614 eV per atom and 19.7 Å³ per atom, and is listed with 4 atoms in its primitive cell. On its own mesh of k-points, that structure's gap is zero in r²SCAN.", "No lower state came from starting with parallel or opposed spins."]}, "run_times": {"relaxation_and_ground_state": ["The learned potential PET-MAD, first guess at the structure, which DFT may not use (4 atoms): 8 s on 4 vCPUs (AMD EPYC).", "Our DFT code, r²SCAN single point, 11 runs: from 3 s (4 atoms, 384 k-points, light settings) to 20 s (8 atoms, 200 k-points, spin-polarised, light settings) on 4 vCPUs (Intel Xeon), summing to 98 s.", "Our DFT code, r²SCAN relaxation (4 atoms, 486 k-points, 5 steps): 8 s on 4 vCPUs (Intel Xeon).", "Our DFT code, r²SCAN relaxation (4 atoms, 2,700 k-points, 5 steps): 13 s on 16 vCPUs (Intel Xeon).", "Our DFT code, r²SCAN single point with band energies (4 atoms, 512 k-points, bands at 256 k-points): 9 s on 4 vCPUs (Intel Xeon).", "Our DFT code, r²SCAN single point with density of states (4 atoms, 1,728 k-points): 19 s on 4 vCPUs (Intel Xeon).", "Our DFT code, r²SCAN+SOC single point with density of states (4 atoms, 1,728 k-points): 15 s on 16 vCPUs (Intel Xeon).", "Together these used 17 vCPU-minutes."]}}